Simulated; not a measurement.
{"formula": "SiSeS", "space_group": "Ima2", "property": "surface energy and band edges", "of": {"face": "(0 3 1)", "terminations": ["S, with Se at 1.07 Å beneath it as cut", "Se, with S at 1.34 Å beneath it as cut"]}, "method": {"name": "r²SCAN+rVV10 on a slab", "program": "dft"}, "notes": ["The cut isn't flat, but goes round some atoms.", "The cut breaks no bond between nearest neighbours.", "The slab's two sides differ, so its energy and stress are their means, and any pair of numbers is in the order of the terminations.", "The slab is bare and stoichiometric. A learned potential (PET-OMat) chose its cut.", "The remaining notes are on the crystal's structure and ground state.", "The gap in r²SCAN+rVV10 is typically 20 to 30% too narrow, by our tests."], "caution": "Some of these results are doubtful; see the notes after them.", "values": {"mean_surface_energy_J_per_m2": null, "ionisation_energy_eV": null, "electron_affinity_eV": null}, "structure": {"cell": {"a": 5.67, "b": 9.736, "c": 5.747}, "sites": [["Si", "4a", 0, 0, 0], ["Se", "4b", 0.25, 0.1278, 0.2209], ["S", "4b", 0.25, 0.6118, 0.2947]], "relaxed_in": "r²SCAN+rVV10", "starting_structure": "a calculated one from the Open Quantum Materials Database", "slab": {"atoms": 42, "thickness_A": 19.8, "surface_cell": {"a": 5.67, "b": 10.3, "gamma": 74.0}}}, "ground_state": {"method": "r²SCAN+rVV10", "program": "dft", "energy_above_hull_meV_per_atom": 18, "magnetic_order": "none"}, "notes_on_the_results": {"notes": ["As cut, the slab has an electric field inside, from a polar cut or from charge that passes between its sides, and it wasn't relaxed. Another termination of this face needn't have one. Such a field tilts a slab's levels, and makes its energy depend on its thickness. So its figures are unreliable, and none is given as a value."], "on_the_method": {"known_error": "None applies, since it gives no value."}}, "run_times": {"this_property": ["The learned potential PET-OMat, first guess at the structure, which DFT may not use (6 atoms): 12 s on 4 vCPUs (AMD EPYC).", "The learned potential PET-OMat, screening and relaxations of candidate slabs, 5 runs (at most 128 atoms): from 30 s (1 face) to 3.6 min (14 faces) on 16 vCPUs (AMD EPYC), summing to 7.1 min.", "r²SCAN+rVV10 single point, 5 runs (cell with vacuum): from 15 s (30 atoms, 16 k-points) to 36 s (54 atoms, 8 k-points) on 16 vCPUs (AMD EPYC), summing to 1.9 min.", "r²SCAN+rVV10 single point, 7 runs: from 8 s (6 atoms, 108 k-points) to 20 s (18 atoms, 16 k-points, cell with vacuum) on 4 vCPUs (AMD EPYC), summing to 87 s.", "r²SCAN+rVV10 relaxation in a fixed cell, 2 runs (9 k-points, cell with vacuum, 6 steps): 15 s (18 atoms) and 20 s (30 atoms) on 16 vCPUs (AMD EPYC).", "r²SCAN+rVV10 single point with band energies (30 atoms, 16 k-points, bands at 28 k-points, cell with vacuum): 35 s on 16 vCPUs (AMD EPYC).", "r²SCAN+rVV10 single point with band energies, 2 runs (6 atoms, bands at 1 k-point): 6 s (48 k-points) and 7 s (4×4×4 k-mesh) on 4 vCPUs (AMD EPYC).", "HSE06 single point with band energies (6 atoms, 4×4×4 k-mesh, bands at 2 k-points): 12 s on 16 vCPUs (AMD EPYC).", "HSE06 single point (18 atoms, 9 k-points, cell with vacuum): 21 s on 16 vCPUs (AMD EPYC).", "Together these used 3.0 vCPU-hours.", "These runs were for 5 cuts of its faces together."]}}